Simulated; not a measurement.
{"material": "NbO on GaN(10-10)", "family": "contacts to nitride semiconductors", "design": {"semiconductor": "GaN", "face": "(10-10)", "contact": "NbO"}, "name": "NbO on GaN(10-10)", "semiconductor": "GaN", "semiconductor_face": "(10-10)", "contact": "NbO", "contact_structure": "relaxed from COD 1010410", "contact_space_group": "Pm-3m", "spin": "none, so any magnetic order is left out", "terminating_element": null, "segregated_element": null, "method": "Periodic cells of alternating semiconductor and contact, each with two interfaces and its own orientation of the contact, which takes the strain. The learned potential PET-MAD chose each cell's endings and arrangement. Our DFT code then relaxed all but the semiconductor's middle in r²SCAN (PAW, 480 eV). A barrier joins r²SCAN's Fermi level to the bulk's HSE06 band edges through the electrostatic potential in that middle, with spin–orbit coupling in the valence edge. It and the interface energy are means of the cell's two interfaces. The interface energy is against the bulk semiconductor and the strained contact, whose strain energy is the learned potential's, at the chemical potentials given, which are in the middle of any range that is left free, and against the pure element for any added atoms. That with no reservoir has each cell at the potentials that favour it least, of those that the two crystals allow. A relaxation has settled once its forces are under 0.12 eV/Å and the next step promises under 0.03 eV, or once they are under 0.35 eV/Å and two steps have gained under 0.03 eV.", "check_against_measurements": {"summary": "This method failed its comparison with measurements on such contacts. Against published electron barriers of 13 contacts on GaN and AlN, it was 1.16 eV off (root mean square), though studies of n-type and p-type layers differ by more than that among themselves. Within one study, the difference between two contacts was 1.00 eV off, which is worse than the 0.42 eV of predicting none. AlGaN₂, BN, most compounds and interface energies are unchecked. That comparison came before the search was made to favour stoichiometric faces, and a rerun of most of its cases was still worse than predicting none. The calculated gaps of GaN and AlN are 3.15 and 5.61 eV, against a measured 3.43 (Liu et al., MRS Proceedings) and 6.02 (Physical Review B 82, 075208, 2010). So these values are this method's, and aren't known to be a real contact's.", "properties": {}}, "notes": ["every interface is clean and at 0 K; the search lets the outer 3 to 4 Å of each crystal mix, which for a reactive metal can take up most or all of the contact, as that may be only 11 Å thick", "the search is short and can miss the lowest arrangement, and the barriers have no image lowering or band bending", "the k-mesh is shifted to leave out the zone's centre, so states at a band's very edge aren't sampled; a negative barrier means that the Fermi level lies in the band, and its size is rough", "VASP supplied the band edges' small steps from the k-mesh to the true extrema, and the spin–orbit shift", "in choosing the cells, any more or less N than a stoichiometric face has was priced at whichever end of the semiconductor's range of chemical potentials favours it least"], "caution": "Some of these results are doubtful; see the notes after them.", "electron_barrier_eV": 0.91, "hole_barrier_eV": 2.24, "hse06_band_gap_eV": 3.15, "interface_energy_J_per_m2": -0.82, "interface_energy_with_no_reservoir_J_per_m2": 2.4, "values_are": "means over the cells", "cells_without_a_result": 0, "barrier_standard_error_eV": 0.27, "barrier_standard_error_is": "from the 0.27 eV by which such a contact's cells usually scatter", "chemical_potentials_against_the_elements_eV": {"Ga": -0.65, "N": -0.65, "Nb": -2.22, "O": -2.22}, "cells": [{"contact_face": "(111)", "contact_strains_percent": [6.9, 0.5], "area_angstrom2": 33.1, "formula": "Ga34N34Nb13O19", "electron_barrier_eV": 0.91, "hole_barrier_eV": 2.24, "interface_energy_J_per_m2": -0.82, "k_mesh": [6, 6, 1], "largest_force_eV_per_angstrom": 0.496, "relaxation_settled": false, "thickest_mixed_layer_angstrom": 0.1, "contact_atoms": 32, "contact_atoms_over_3.6_angstrom_from_the_semiconductors": 15, "structure_from_the_learned_potential": {"lattice_angstrom": [[3.188, 5.194, 0.0], [-3.188, 5.194, 0.0], [0.824, 0.38, 36.01]], "species": ["O", "O", "O", "O", "Nb", "O", "O", "N", "Nb", "O", "Ga", "Ga", "N", "Ga", "N", "N", "N", "Ga", "Ga", "Ga", "Ga", "N", "N", "N", "N", "Ga", "Ga", "Ga", "N", "Ga", "N", "Ga", "N", "Ga", "N", "Ga", "N", "Ga", "N", "Ga", "N", "Ga", "N", "Ga", "N", "Ga", "N", "Ga", "N", "Ga", "N", "Ga", "N", "Ga", "N", "Ga", "N", "Ga", "N", "Ga", "Ga", "N", "N", "N", "N", "Ga", "Ga", "Ga", "Ga", "N", "N", "N", "Ga", "Ga", "N", "Ga", "O", "N", "O", "Nb", "O", "Nb", "O", "O", "O", "Nb", "Nb", "Nb", "O", "O", "O", "Nb", "Nb", "Nb", "O", "O", "O", "Nb", "Nb", "Nb"], "cartesian_positions_angstrom": [[-0.114, 9.19, -14.668], [-1.516, 6.598, -14.606], [0.108, 4.025, -14.544], [1.63, 6.726, -14.508], [-0.007, 5.758, -13.557], [-0.097, 7.541, -12.412], [0.083, 2.341, -12.362], [-1.417, 4.994, -12.12], [-1.543, 3.143, -12.033], [1.412, 5.11, -12.034], [1.578, 3.241, -11.893], [-1.586, 5.205, -10.168], [-1.601, 3.162, -10.045], [1.573, 5.222, -10.083], [1.609, 3.274, -9.988], [0.018, 0.634, -9.275], [-0.028, 5.831, -9.233], [0.035, 2.574, -9.143], [-0.029, 7.769, -9.125], [0.006, 10.371, -7.355], [-0.008, 5.172, -7.342], [-0.002, 3.221, -7.342], [0.004, 8.422, -7.333], [1.594, 5.824, -6.469], [-1.597, 5.83, -6.456], [-1.594, 7.785, -6.408], [1.596, 7.779, -6.412], [1.595, 5.196, -4.591], [1.594, 3.241, -4.6], [-1.595, 5.193, -4.587], [-1.594, 3.238, -4.602], [0.0, 2.599, -3.682], [0.0, 0.642, -3.682], [0.0, 7.792, -3.682], [0.0, 5.836, -3.682], [0.0, 0.002, -1.841], [0.0, 8.433, -1.841], [0.0, 5.196, -1.841], [0.0, 3.239, -1.841], [1.594, 2.599, -0.92], [-1.594, 5.836, -0.92], [-1.594, 2.599, -0.92], [1.594, 5.836, -0.92], [-1.594, 5.196, 0.92], [-1.594, 3.239, 0.92], [1.594, 5.196, 0.92], [1.594, 3.239, 0.92], [0.0, 7.792, 1.841], [0.0, 5.836, 1.841], [0.0, 2.599, 1.841], [0.0, 0.642, 1.841], [0.0, 5.196, 3.682], [0.0, 3.239, 3.682], [0.0, 0.002, 3.682], [0.0, 8.433, 3.682], [-1.592, 2.602, 4.591], [1.592, 5.839, 4.596], [1.594, 2.597, 4.591], [-1.594, 5.836, 4.607], [1.591, 5.191, 6.415], [-1.596, 5.198, 6.438], [-1.589, 3.243, 6.441], [1.597, 3.235, 6.445], [-0.019, 0.644, 7.349], [0.011, 5.83, 7.36], [0.01, 7.785, 7.334], [0.002, 2.6, 7.347], [3.143, 5.19, 9.163], [0.024, 5.207, 9.188], [0.03, 8.428, 9.188], [0.007, 3.248, 9.222], [-1.627, 5.87, 9.984], [1.614, 7.752, 10.093], [-1.568, 7.817, 10.083], [1.597, 5.795, 10.228], [-1.67, 5.307, 11.764], [-1.611, 3.404, 11.854], [1.865, 3.323, 11.89], [-0.124, 6.144, 12.307], [1.532, 5.134, 12.376], [0.025, 0.724, 12.643], [0.133, 8.066, 13.24], [0.73, 4.485, 14.29], [-2.26, 4.251, 14.436], [-0.801, 7.041, 14.592], [-0.656, 3.608, 15.553], [0.791, 6.063, 15.605], [-2.202, 5.983, 15.587], [2.47, 5.217, 16.701], [0.909, 7.833, 16.753], [0.855, 2.62, 16.721], [-0.732, 6.913, 17.889], [-2.187, 4.423, 17.847], [0.792, 4.409, 17.895], [-0.711, 3.543, 19.114], [-2.309, 6.14, 19.091], [0.868, 6.146, 19.05], [2.498, 5.216, 20.324], [1.049, 2.72, 20.338], [0.797, 7.936, 20.293]]}, "structure_relaxed_in_r2scan": {"lattice_angstrom": [[3.188, 5.194, 0.0], [-3.188, 5.194, 0.0], [0.122, 0.143, 35.695]], "species": ["O", "O", "O", "O", "Nb", "O", "O", "N", "Nb", "O", "Ga", "Ga", "N", "Ga", "N", "N", "N", "Ga", "Ga", "Ga", "Ga", "N", "N", "N", "N", "Ga", "Ga", "Ga", "N", "Ga", "N", "Ga", "N", "Ga", "N", "Ga", "N", "Ga", "N", "Ga", "N", "Ga", "N", "Ga", "N", "Ga", "N", "Ga", "N", "Ga", "N", "Ga", "N", "Ga", "N", "Ga", "N", "Ga", "N", "Ga", "Ga", "N", "N", "N", "N", "Ga", "Ga", "Ga", "Ga", "N", "N", "N", "Ga", "Ga", "N", "Ga", "O", "N", "O", "Nb", "O", "Nb", "O", "O", "O", "Nb", "Nb", "Nb", "O", "O", "O", "Nb", "Nb", "Nb", "O", "O", "O", "Nb", "Nb", "Nb"], "cartesian_positions_angstrom": [[0.539, 9.049, -14.415], [-0.971, 6.531, -14.649], [0.707, 4.016, -14.568], [1.89, 6.508, -14.536], [0.187, 5.616, -13.29], [-0.027, 7.468, -12.321], [0.007, 2.431, -12.429], [-1.259, 5.206, -11.976], [-1.571, 3.39, -12.503], [1.601, 4.98, -11.979], [1.584, 3.036, -11.796], [-1.571, 5.185, -10.078], [-1.628, 3.243, -10.164], [1.597, 5.17, -10.042], [1.583, 3.222, -9.93], [0.002, 0.656, -9.224], [0.022, 5.844, -9.182], [-0.072, 2.603, -9.2], [0.042, 7.784, -9.189], [0.004, 10.384, -7.358], [0.003, 5.184, -7.341], [-0.019, 3.232, -7.342], [0.008, 8.433, -7.337], [1.599, 5.833, -6.439], [-1.594, 5.842, -6.448], [-1.598, 7.799, -6.447], [1.591, 7.794, -6.418], [1.596, 5.191, -4.599], [1.594, 3.239, -4.597], [-1.595, 5.2, -4.601], [-1.595, 3.244, -4.585], [0.0, 2.599, -3.682], [0.0, 0.642, -3.682], [0.0, 7.792, -3.682], [0.0, 5.836, -3.682], [0.0, 0.002, -1.841], [0.0, 8.433, -1.841], [0.0, 5.196, -1.841], [0.0, 3.239, -1.841], [1.594, 2.599, -0.92], [-1.594, 5.836, -0.92], [-1.594, 2.599, -0.92], [1.594, 5.836, -0.92], [-1.594, 5.196, 0.92], [-1.594, 3.239, 0.92], [1.594, 5.196, 0.92], [1.594, 3.239, 0.92], [0.0, 7.792, 1.841], [0.0, 5.836, 1.841], [0.0, 2.599, 1.841], [0.0, 0.642, 1.841], [0.0, 5.196, 3.682], [0.0, 3.239, 3.682], [0.0, 0.002, 3.682], [0.0, 8.433, 3.682], [-1.592, 2.598, 4.599], [1.593, 5.836, 4.59], [1.593, 2.592, 4.598], [-1.593, 5.831, 4.602], [1.588, 5.186, 6.422], [-1.595, 5.19, 6.448], [-1.592, 3.235, 6.437], [1.592, 3.228, 6.438], [-0.018, 0.637, 7.335], [0.01, 5.817, 7.363], [0.002, 7.77, 7.341], [-0.002, 2.594, 7.362], [3.14, 5.164, 9.161], [0.032, 5.196, 9.226], [0.011, 8.4, 9.173], [-0.004, 3.236, 9.218], [-1.64, 5.842, 9.991], [1.6, 7.712, 10.085], [-1.587, 7.799, 10.106], [1.63, 5.786, 10.211], [-1.708, 5.176, 11.752], [-1.697, 3.292, 11.832], [1.825, 3.326, 11.902], [-0.13, 6.079, 12.161], [1.538, 5.165, 12.511], [0.144, 0.744, 12.777], [-0.043, 7.873, 13.189], [0.463, 4.308, 14.142], [-2.336, 4.047, 14.307], [-0.884, 6.77, 14.525], [-0.774, 3.248, 15.311], [0.879, 5.877, 15.394], [-2.708, 5.906, 15.104], [2.369, 4.947, 16.509], [0.765, 7.621, 16.541], [0.766, 2.371, 16.504], [-0.904, 6.692, 17.696], [-2.329, 4.165, 17.635], [0.596, 4.119, 17.7], [-0.853, 3.249, 18.873], [-2.497, 5.893, 18.831], [0.764, 5.858, 18.801], [2.416, 4.84, 20.035], [0.887, 2.453, 20.032], [0.609, 7.672, 19.941]]}}], "notes_on_the_results": {"notes": ["the relaxation of cell 1 stopped before it had settled, so those values aren't a fully relaxed interface's", "a negative interface energy may mean that the two crystals gain by reacting, or may come from where a free chemical potential was put in its range. The barrier is that of the arrangements found, and another search could give a different one", "the search could add or remove atoms at the chemical potentials given, as if from a reservoir, and the interface energy includes what that gained; had the two crystals been their only source, with pure elements left over, the same cells would give 2.40 J/m², or less if those elements reacted in turn"]}, "run_times": ["structure search with the learned potential PET-MAD (100 atoms): 479 s on 16 vCPUs (AMD EPYC).", "r²SCAN relaxation in our DFT code (100 atoms): 749 s on 16 vCPUs (Intel Xeon).", "r²SCAN single point in our DFT code (100 atoms): 406 s on 16 vCPUs (AMD EPYC)."]}